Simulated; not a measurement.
{"molecule": "GeO2", "what": "The cross section and rate for the ionisation of germanium dioxide by electrons, with its polarisability, in the gas", "formula": "GeO2", "about": "Each species is calculated as one molecule in vacuum, in its lowest form found. Molecules are chosen to fill series, and some have never been made.", "series": ["The ions of MO2, in the gas"], "method": {"structure": "The lowest form found of the neutral, a singlet, from starts that the learned potential OrbMol-v2 proposed. It was relaxed in ωB97X-D3(BJ), in PySCF.", "cross_section": "The binary-encounter-Bethe (BEB) model of Kim and Rudd (Phys. Rev. A 50, 3954), a formula with no fitted constant, on the binding and kinetic energies of Hartree–Fock orbitals from PySCF 2.15.1. Those are in def2-TZVP. The level with the largest share (98%) of the orbital that ωB97X-D3(BJ)'s ion lacks is moved to ωB97M-V's vertical ionisation energy, as is any that lies above that, and the others keep Hartree–Fock's energies, which are often too deep. The rates depend strongly on those levels, so they're rougher than the peak. It's the total over all the ions that a collision gives, but leaves out excitation followed by autoionisation. Orbitals of like energies are listed together. Atoms beyond Ne have that basis uncontracted, and SBKJC core potentials, after Huo and Kim (Chem. Phys. Lett. 319, 576). Ionisation from those cores is left out.", "on_G₀W₀'s_levels": "The same sum, on ωB97X-D3(BJ)'s orbitals in that basis, with their binding energies from PySCF's G₀W₀ (density-fitted, by analytic continuation), and with no level moved. Each estimates a band of the photoelectron spectrum, without spin–orbit coupling, though beyond about 20 eV a real band often breaks up into satellites. Levels that DFT puts deeper than 40 eV only keep DFT's energies, and are marked so. A level's make-up is Löwdin's, in the free atoms' orbitals.", "dipole_and_polarisability": "ωB97M-V without its VV10 term, in PySCF, with all electrons in x2c-TZVPPall and diffuse functions. The polarisability is the electronic part alone, from the dipole in small static fields."}, "checks_against_measurements": ["On 13 measured peak cross sections of main-group molecules (etchants, CO2 and halides of Si, Ga, Ge and Sn), BEB on Hartree–Fock's levels is off by a mean of 1.54 Å² (20.6%), and it misses the limits that were set beforehand (20% in values, 50% in their differences, and 85% of those with the right sign). Its mean signed error is -9.8%, and its largest is 3.71 Å². Its differences between related molecules are 38% off, and 10 of the 11 that are clearly not zero have the right sign. On those 13, BEB on G₀W₀'s levels is off by 22.7%, and misses the limits too. On 7 more (alcohols, oxides of nitrogen and C2H2), which are too few to judge, the two are off by 12.5% and 20.6%, or 16.1% and 19.5% with a rough value for SiMe4.", "The rates, and the cross sections away from the peak, aren't checked.", "On 240 measured photoelectron bands up to 20 eV, of 50 small closed-shell molecules with no metal (matched in order), G₀W₀ is off by a mean of 0.24 eV (1.6%) and at most 1.0 eV, which passes the limit of 3% that was set beforehand. On 58 measured first bands of closed shells, many with heavy atoms, G₀W₀ is off by a mean of 0.15 eV (1.3%) and at most 0.5 eV, which passes the limit of 3% that was set beforehand. Radicals' aren't checked.", "On 16 measured polarisabilities (of hydrides, halides, three metallocenes and OsO4), ωB97M-V is off by a mean of 0.31 Å³ (3.6%), which passes the limit of 6% that was set beforehand, as do its trends. It had no case like this one, so this counts as unchecked."], "doubts": ["Some of these results are doubtful; see the notes after them."], "vertical_ionisation_energy_eV": {"ωB97M-V": 12.07, "PBE0-D3(BJ)": 11.8, "r²SCAN-D4": 11.7, "B2GP-PLYP-D3(BJ)": 12.26, "CCSD(T)": 12.04}, "Hartree–Fock_orbitals_[binding_eV,kinetic_eV,electrons]": [[13.4, 58.0, 4, "moved to the ionisation energy"], [14.5, 57.4, 2], [14.7, 49.2, 4], [18.0, 44.7, 2], [35.0, 72.6, 4], [560.2, 794.7, 4]], "BEB_cross_section_Å²": {"15 eV": 0.39, "20 eV": 1.58, "30 eV": 3.37, "50 eV": 4.98, "70 eV": 5.5, "100 eV": 5.55, "200 eV": 4.66, "500 eV": 2.86, "1000 eV": 1.76}, "its_peak": {"eV": 87, "Å²": 5.59}, "BEB_rate_coefficient_for_Maxwellian_electrons_m³_per_s": {"kT = 2 eV": {"value": 5.6e-17, "with_the_methods'_highest_and_lowest_ionisation_energies": [5.2e-17, 6.8e-17]}, "kT = 3 eV": {"value": 6.4e-16, "with_the_methods'_highest_and_lowest_ionisation_energies": [6.1e-16, 7.2e-16]}, "kT = 5 eV": {"value": 5.3e-15, "with_the_methods'_highest_and_lowest_ionisation_energies": [5.2e-15, 5.7e-15]}, "kT = 10 eV": {"value": 3.3e-14, "with_the_methods'_highest_and_lowest_ionisation_energies": [3.2e-14, 3.4e-14]}}, "on_G₀W₀'s_levels": {"G₀W₀_levels_[binding_eV,kinetic_eV,electrons,make-up]": [[12.0, 60.1, 4, "99% O 2p"], [13.4, 47.9, 4, "75% O 2p, 24% Ge 4p"], [13.7, 61.3, 2, "89% O 2p"], [16.7, 47.2, 2, "53% O 2p, 28% Ge 4s"], [29.4, 76.8, 2, "76% O 2s, 21% Ge 4p"], [29.9, 68.7, 2, "77% O 2s"], [523.8, 793.9, 4, "100% O 1s", "DFT's"]], "BEB_cross_section_Å²": {"15 eV": 0.566, "20 eV": 1.91, "30 eV": 3.79, "50 eV": 5.53, "70 eV": 6.05, "100 eV": 6.07, "200 eV": 5.06, "500 eV": 3.09, "1000 eV": 1.9}, "its_peak": {"eV": 84, "Å²": 6.12}, "BEB_rate_coefficient_for_Maxwellian_electrons_m³_per_s": {"kT = 2 eV": 7.1e-17, "kT = 3 eV": 7.9e-16, "kT = 5 eV": 6.4e-15, "kT = 10 eV": 3.7e-14}, "agreement": "Its first level, at 12.05 eV, is within 1% of ωB97M-V's vertical ionisation energy. Its peak is 10% above that on Hartree–Fock's levels, and its rate at kT = 3 eV is 23% above theirs."}, "in_ωB97M-V": {"dipole_moment_D": 0.01, "mean_polarisability_Å³": 4.85}, "atoms_in_ωB97X-D3(BJ)_Å": "Ge 0.000 0.000 0.000; O -1.326 0.428 0.807; O 1.324 -0.428 -0.811", "notes_on_the_results": {"doubts": ["In the reference determinant of B2GP-PLYP-D3(BJ), GeO2⁺ at the neutral's structure is a mixture of spins (⟨S²⟩ is 0.97, against 0.75 for a pure doublet), which makes B2GP-PLYP-D3(BJ) less sure."]}, "run_times": ["ωB97X-D3(BJ) relaxations of a neutral species, with its vibrations, and its single points in four functionals and with spin–orbit coupling, and its ions at that structure, its Hartree–Fock orbitals and its dipole in small fields, in PySCF (3 atoms): 95 s on 4 vCPUs (AMD EPYC).", "ωB97X-D3(BJ) single points of a neutral and its cation, with the neutral's Hartree–Fock orbitals and G0W0 levels, in PySCF (3 atoms): 23 s on 4 vCPUs (Intel Xeon)."]}